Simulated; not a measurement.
{"material": "amorphous Zr₀.₆La₀.₄O₁.₈ on Ga₂AsSb", "family": "amorphous insulators on silicon, germanium and other cubic channels", "design": {"channel": "Ga2AsSb", "host": "Zr", "guest": "La", "share": 0.4, "nitrogen": 0}, "what": "one cell of amorphous Zr₀.₆La₀.₄O₁.₈", "formula": "La14Zr21O63", "method": "Quenched from the melt with the learned potential PET-MAD, which also gave the vibrations, and relaxed with its cell in r²SCAN (our DFT code). The gap with vibrations is from one snapshot, so its difference from the gap at rest is noisy. A gap is at Γ. It passes over one filled level for every 20 anions, and up to as many empty ones that are spread over fewer than ten atoms. The optical permittivity is from r²SCAN in VASP.", "check_against_measurements": {"summary": "This method failed its check, against internal photoemission from one group on 12 channels and photoemission from seven groups on silicon. Between channels, a change in the insulator's conduction edge over the channel's valence edge was 0.68 eV off (root mean square), where 0.5 was allowed and predicting no change gives 0.70. A change of insulator was 0.69 eV off for electrons, against 0.64, and 0.87 for holes, against 0.92. Without silica, both were about twice as far off as predicting no change. Against internal photoemission, the conduction edges of insulators other than silica lay 0.5 eV too low on silicon, on average, and 0.5 eV too high on germanium. Barriers for holes were 0.7 eV too high on average, and Al₂O₃'s and HfO₂'s on silicon 0.9 to 2.3 eV too high. Nine of the alloy channels weren't compared, SiGe among them. The channel's gap, which the barrier for electrons subtracts, is unchecked, as are the density, the permittivity and the bonds.", "properties": {}}, "caveats": ["By our own rule, a cell is partly crystallised if its cations' strongest Bragg peak is over half a perfect crystal's. Glassy ones have 0.15 to 0.4 of it, and some lie between.", "The hybrid's gaps of these glasses can miss those of real films by about 2 eV either way. Silica's is 9.9 eV against a measured 8.9 (Afanas'ev and Stesmans, 2000)."], "quench_ps": 14.1, "partly_crystallised": false, "density_g_cm3": 5.892, "optical_permittivity_zz": 4.517, "gap_ev": {"r2scan": 4.251, "hse06": 5.342, "dielectric_dependent_pbe0": 5.836, "dielectric_dependent_pbe0_with_vibrations": 5.59}, "cations": {"La": {"anions_around": 7.714, "median_bond_angstrom": 2.514}, "Zr": {"anions_around": 6.238, "median_bond_angstrom": 2.123}}, "largest_force_left_ev_angstrom": 0.031, "structure_from_learned_potential": {"lattice_angstrom": [[11.135, 0.0, 0.0], [0.0, 11.135, 0.0], [0.0, 0.0, 11.135]], "sites_fractional": [["O", 0.0227, 0.6329, 0.2312], ["La", 0.2363, 0.6138, 0.1449], ["La", 0.1783, 0.1122, 0.2528], ["O", 0.4281, 0.7944, 0.6033], ["Zr", 0.7077, 0.9005, 0.371], ["Zr", 0.3455, 0.3895, 0.3663], ["O", 0.2281, 0.7271, 0.9567], ["O", 0.3488, 0.4709, 0.0226], ["Zr", 0.5191, 0.4211, 0.6332], ["O", 0.3758, 0.393, 0.7788], ["O", 0.8409, 0.5346, 0.9812], ["O", 0.1662, 0.5606, 0.759], ["O", 0.2035, 0.1981, 0.7224], ["O", 0.0548, 0.0253, 0.6877], ["Zr", 0.6685, 0.3847, 0.3096], ["Zr", 0.5194, 0.3923, 0.9424], ["O", 0.1148, 0.443, 0.1057], ["O", 0.7903, 0.2996, 0.4275], ["O", 0.3507, 0.0395, 0.5872], ["La", 0.7253, 0.5942, 0.806], ["O", 0.8532, 0.4648, 0.215], ["Zr", 0.1013, 0.101, 0.8671], ["O", 0.512, 0.276, 0.3381], ["O", 0.4247, 0.8429, 0.8775], ["O", 0.5451, 0.5756, 0.9453], ["O", 0.842, 0.2542, 0.7126], ["O", 0.916, 0.1266, 0.9287], ["O", 0.6577, 0.788, 0.8427], ["O", 0.6918, 0.7787, 0.5176], ["Zr", 0.0279, 0.4401, 0.2734], ["O", 0.9026, 0.7625, 0.7201], ["Zr", 0.1454, 0.1438, 0.5566], ["O", 0.2709, 0.2284, 0.4463], ["Zr", 0.2458, 0.3192, 0.0455], ["O", 0.9947, 0.7478, 0.4965], ["O", 0.4396, 0.9628, 0.0839], ["O", 0.9814, 0.0258, 0.2346], ["Zr", 0.1908, 0.3833, 0.7596], ["La", 0.0352, 0.835, 0.3165], ["O", 0.5487, 0.8188, 0.3164], ["O", 0.4222, 0.5355, 0.2762], ["Zr", 0.2757, 0.8747, 0.5491], ["La", 0.8796, 0.9583, 0.061], ["O", 0.8326, 0.5018, 0.6368], ["Zr", 0.9029, 0.3465, 0.5721], ["Zr", 0.7598, 0.1382, 0.8157], ["O", 0.3827, 0.0382, 0.316], ["La", 0.137, 0.585, 0.539], ["O", 0.2693, 0.023, 0.8548], ["O", 0.4259, 0.7316, 0.1169], ["Zr", 0.8682, 0.1496, 0.3281], ["Zr", 0.3908, 0.8726, 0.2465], ["O", 0.6681, 0.5742, 0.2805], ["O", 0.1792, 0.1374, 0.0449], ["O", 0.6153, 0.3946, 0.7864], ["O", 0.9942, 0.2616, 0.2384], ["Zr", 0.4608, 0.1301, 0.459], ["La", 0.0393, 0.7218, 0.8622], ["O", 0.1935, 0.4899, 0.3471], ["Zr", 0.2741, 0.9021, 0.9857], ["O", 0.4864, 0.2466, 0.5946], ["O", 0.6748, 0.7193, 0.0904], ["Zr", 0.5451, 0.5893, 0.1392], ["O", 0.7517, 0.2468, 0.2071], ["La", 0.5805, 0.1423, 0.1187], ["O", 0.0875, 0.3713, 0.6135], ["Zr", 0.9326, 0.9084, 0.6171], ["La", 0.4997, 0.6579, 0.4557], ["O", 0.4183, 0.2417, 0.9836], ["La", 0.8161, 0.622, 0.465], ["La", 0.3696, 0.664, 0.7888], ["La", 0.6041, 0.8984, 0.6748], ["O", 0.1906, 0.775, 0.6646], ["O", 0.686, 0.2456, 0.9596], ["O", 0.3588, 0.4847, 0.5317], ["O", 0.9296, 0.7612, 0.0415], ["La", 0.8695, 0.3328, 0.0404], ["O", 0.6776, 0.9876, 0.0019], ["O", 0.1465, 0.9855, 0.4557], ["Zr", 0.5719, 0.8393, 0.991], ["O", 0.1134, 0.3104, 0.9024], ["O", 0.2176, 0.8824, 0.1705], ["O", 0.8267, 0.777, 0.2865], ["O", 0.5413, 0.5997, 0.6753], ["La", 0.4082, 0.1535, 0.7769], ["O", 0.8034, 0.9886, 0.7122], ["O", 0.0777, 0.9308, 0.9386], ["O", 0.6116, 0.4627, 0.4776], ["O", 0.5946, 0.0813, 0.7735], ["O", 0.2949, 0.7747, 0.3901], ["O", 0.9934, 0.1925, 0.4754], ["O", 0.9721, 0.4813, 0.4435], ["Zr", 0.841, 0.6412, 0.1431], ["O", 0.5874, 0.4071, 0.1211], ["O", 0.2816, 0.2941, 0.2172], ["O", 0.5987, 0.0193, 0.4756], ["O", 0.8641, 0.9735, 0.4523], ["O", 0.7369, 0.028, 0.2458]]}, "structure_after_r2scan": {"lattice_angstrom": [[10.905, -0.107, 0.339], [-0.107, 11.237, -0.103], [0.339, -0.103, 11.209]], "sites_fractional": [["O", 0.0217, 0.6284, 0.2385], ["La", 0.2372, 0.6144, 0.1487], ["La", 0.1835, 0.1161, 0.2501], ["O", 0.3995, 0.7887, 0.6137], ["Zr", 0.708, 0.8983, 0.3801], ["Zr", 0.3484, 0.389, 0.362], ["O", 0.2268, 0.7294, 0.9655], ["O", 0.3469, 0.4787, 0.0065], ["Zr", 0.5237, 0.4284, 0.6274], ["O", 0.3626, 0.4001, 0.7578], ["O", 0.8596, 0.54, 0.9792], ["O", 0.17, 0.5694, 0.7581], ["O", 0.2003, 0.2057, 0.7196], ["O", 0.0509, 0.0336, 0.689], ["Zr", 0.6752, 0.3891, 0.3004], ["Zr", 0.5471, 0.3812, 0.9526], ["O", 0.1141, 0.4437, 0.1071], ["O", 0.7808, 0.2955, 0.4259], ["O", 0.3413, 0.0474, 0.5811], ["La", 0.7369, 0.5965, 0.806], ["O", 0.8561, 0.4593, 0.2139], ["Zr", 0.1056, 0.0994, 0.8623], ["O", 0.5154, 0.2767, 0.3295], ["O", 0.4303, 0.8368, 0.881], ["O", 0.5636, 0.5663, 0.953], ["O", 0.8406, 0.2397, 0.7144], ["O", 0.9206, 0.1233, 0.9333], ["O", 0.6592, 0.7846, 0.8408], ["O", 0.6705, 0.771, 0.516], ["Zr", 0.0275, 0.4377, 0.2784], ["O", 0.8943, 0.7379, 0.723], ["Zr", 0.1377, 0.1449, 0.5568], ["O", 0.2717, 0.2298, 0.4406], ["Zr", 0.2457, 0.3219, 0.0403], ["O", 0.9874, 0.7343, 0.4922], ["O", 0.4445, 0.9642, 0.0804], ["O", 0.9837, 0.0273, 0.2385], ["Zr", 0.178, 0.388, 0.7572], ["La", 0.0334, 0.8378, 0.3195], ["O", 0.5461, 0.8185, 0.3138], ["O", 0.4225, 0.5425, 0.2712], ["Zr", 0.2628, 0.882, 0.5563], ["La", 0.8848, 0.956, 0.0695], ["O", 0.799, 0.4859, 0.6302], ["Zr", 0.8877, 0.3383, 0.5726], ["Zr", 0.7631, 0.1181, 0.8219], ["O", 0.3989, 0.0457, 0.3027], ["La", 0.1286, 0.5854, 0.5403], ["O", 0.2814, 0.0258, 0.8473], ["O", 0.4345, 0.7343, 0.1135], ["Zr", 0.8662, 0.1566, 0.3227], ["Zr", 0.3916, 0.8756, 0.2466], ["O", 0.68, 0.582, 0.2703], ["O", 0.1849, 0.1411, 0.0399], ["O", 0.6036, 0.3842, 0.7805], ["O", 0.0007, 0.2612, 0.2349], ["Zr", 0.4637, 0.1317, 0.4554], ["La", 0.0435, 0.7244, 0.8645], ["O", 0.1927, 0.4899, 0.3487], ["Zr", 0.2795, 0.9082, 0.9813], ["O", 0.4976, 0.2524, 0.5826], ["O", 0.6877, 0.7291, 0.0843], ["Zr", 0.5563, 0.597, 0.1414], ["O", 0.7593, 0.2446, 0.1997], ["La", 0.5804, 0.1403, 0.1268], ["O", 0.0712, 0.3776, 0.6198], ["Zr", 0.9437, 0.8873, 0.6239], ["La", 0.4834, 0.6634, 0.4574], ["O", 0.4221, 0.248, 0.9772], ["La", 0.8063, 0.6186, 0.4652], ["La", 0.3814, 0.6303, 0.8323], ["La", 0.5869, 0.8881, 0.6839], ["O", 0.1314, 0.8079, 0.6588], ["O", 0.6907, 0.2529, 0.9598], ["O", 0.3597, 0.4837, 0.522], ["O", 0.9494, 0.7646, 0.0563], ["La", 0.8894, 0.3337, 0.032], ["O", 0.6886, 0.9939, 0.9984], ["O", 0.1422, 0.9883, 0.4548], ["Zr", 0.5788, 0.8425, 0.9925], ["O", 0.1054, 0.3135, 0.9076], ["O", 0.2198, 0.8885, 0.1717], ["O", 0.826, 0.7796, 0.2853], ["O", 0.5409, 0.6009, 0.6814], ["La", 0.4143, 0.1725, 0.7667], ["O", 0.8064, 0.9691, 0.7236], ["O", 0.083, 0.9313, 0.9334], ["O", 0.61, 0.4741, 0.4626], ["O", 0.5907, 0.0744, 0.7815], ["O", 0.2878, 0.7834, 0.3933], ["O", 0.9898, 0.1937, 0.4704], ["O", 0.9647, 0.4771, 0.4488], ["Zr", 0.8499, 0.6396, 0.1459], ["O", 0.5961, 0.4111, 0.1285], ["O", 0.2846, 0.3021, 0.209], ["O", 0.5915, 0.0146, 0.4852], ["O", 0.866, 0.9467, 0.4672], ["O", 0.7345, 0.0298, 0.2566]]}, "run_times": ["r²SCAN and HSE06 on the channel's crystal in our DFT code (8 atoms): 91 s on 16 vCPUs (AMD EPYC).", "melt, quench and vibrations of the glass with PET-MAD, 6 runs (98 atoms): 708 to 824 s each on 4 vCPUs (Intel Xeon).", "r²SCAN relaxation of the glass in our DFT code, 6 runs (98 atoms): 171 to 575 s each on 16 vCPUs (AMD EPYC, Intel Xeon).", "levels of the glass in our DFT code, once with HSE06 and twice with dielectric-dependent PBE0, 6 runs (98 atoms): 228 to 655 s each on 16 vCPUs (AMD EPYC, Intel Xeon).", "melt and quench of the insulator on the channel with PET-MAD, 10 runs (240 atoms): 626 to 1,362 s each on 16 vCPUs (AMD EPYC, Intel Xeon).", "r²SCAN relaxation of the stack in our DFT code, 10 runs (240 atoms): 309 to 673 s each on 16 vCPUs (AMD EPYC, Intel Xeon)."]}